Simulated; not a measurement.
{"formula": "MnAu14Sb", "space_group": "Amm2", "property": "Mössbauer parameters", "of": {"nucleus": "197Au"}, "method": {"name": "r²SCAN", "program": "dft", "known_error": "Those of linear gold(I) were 11 to 38% too small, and those of square-planar gold(III) up to 1.9 mm/s off, most of all where the measured one is near zero. These runs use the DFT code's usual PAW data, as the ground state did."}, "notes": ["The hyperfine field rests on the calculated magnetic order, leaves out its orbital and dipolar parts, which can be as large, and isn't given as a value. It has hardly been tested at this nucleus, and may be several times off.", "Spin–orbit coupling is left out, which can move the gradients at and beside Au and Sb. In our tests it moved some heavy elements' by next to nothing, and Bi's in Bi₂Se₃ by over half.", "The gradients are those of the magnetic state, whose order, uneven filling of the orbitals or slight distortion can give a site a gradient or an asymmetry that the structure's symmetry forbids.", "The remaining notes are on the crystal's structure and ground state.", "r²SCAN can give a metal moments that are too large, or that the real one lacks, and can choose the wrong order."], "caution": "Some of these results are doubtful; see the notes after them.", "values": {"sites": {"Au1": {"isomer_shift_mm_per_s": null, "quadrupole_splitting_mm_per_s": -0.09, "Vzz_1e21_V_per_m2": -0.84, "asymmetry": 0.16, "Vzz_axis": "along a", "contact_hyperfine_field_T": null}, "Au2": {"isomer_shift_mm_per_s": null, "quadrupole_splitting_mm_per_s": 0.34, "Vzz_1e21_V_per_m2": 3.12, "asymmetry": 0.31, "Vzz_axis": "along a", "contact_hyperfine_field_T": null}, "Au3": {"isomer_shift_mm_per_s": null, "quadrupole_splitting_mm_per_s": 0.39, "Vzz_1e21_V_per_m2": 3.7, "asymmetry": 0.14, "Vzz_axis": "towards a neighbouring Mn", "contact_hyperfine_field_T": null}, "Au4": {"isomer_shift_mm_per_s": null, "quadrupole_splitting_mm_per_s": 0.55, "Vzz_1e21_V_per_m2": 5.13, "asymmetry": 0.35, "Vzz_axis": "along its bonds to Au and Sb", "contact_hyperfine_field_T": null}, "Au5": {"isomer_shift_mm_per_s": null, "quadrupole_splitting_mm_per_s": 1.04, "Vzz_1e21_V_per_m2": 9.76, "asymmetry": 0.12, "Vzz_axis": "towards a neighbouring Sb", "contact_hyperfine_field_T": null}, "Au6": {"isomer_shift_mm_per_s": null, "quadrupole_splitting_mm_per_s": -0.08, "contact_hyperfine_field_T": null}, "Au7": {"isomer_shift_mm_per_s": null, "quadrupole_splitting_mm_per_s": 0.5, "Vzz_1e21_V_per_m2": 4.49, "asymmetry": 0.52, "Vzz_axis": "at 82° to its shortest bond (to Au)", "contact_hyperfine_field_T": null}}}, "structure": {"cell": {"a": 9.594, "b": 5.863, "c": 10.159}, "sites": [["Mn", "2a", 0, 0, 0], ["Au", "2b", 0.5, 0, 0.1636], ["Au", "2b", 0.5, 0, 0.6658], ["Au", "4c", 0.2444, 0, 0.8339], ["Au", "4c", 0.2568, 0, 0.3301], ["Au", "4d", 0, 0.2481, 0.2511], ["Au", "4e", 0.5, 0.2477, 0.9149], ["Au", "8f", 0.25, 0.2454, 0.0816], ["Sb", "2a", 0, 0, 0.5012]], "relaxed_in": "r²SCAN", "starting_structure": "a calculated one from the Alexandria database"}, "ground_state": {"method": "r²SCAN", "program": "dft", "energy_above_hull_meV_per_atom": 58, "magnetic_order": "antiferromagnetic"}, "notes_on_the_results": {"notes": ["The parameters are for atoms at rest. Velocities are for the γ ray of 77.3 keV. The splitting has the sign of eQVzz, for the ground level's tabulated quadrupole moment Q of +547 mb (Stone, IAEA, INDC(NDS)-0833, 2021). A site's number counts its element's sites in the structure's order.", "At Au1 the isomer shift comes out as −0.85 mm/s.", "At Au1, a coarser mesh of k-points changes the quadrupole splitting by 0.01 mm/s.", "At Au1 the calculation gives a contact hyperfine field of size 9.4 T.", "At Au2 the isomer shift comes out as −0.58 mm/s.", "At Au2, a coarser mesh of k-points changes the quadrupole splitting by 0.03 mm/s.", "At Au2 the calculation gives a contact hyperfine field of size 10.0 T.", "At Au3 the isomer shift comes out as −0.53 mm/s.", "At Au3, a coarser mesh of k-points changes the quadrupole splitting by 0.04 mm/s.", "At Au3 the calculation gives a contact hyperfine field of size 22.4 T.", "At Au4 the isomer shift comes out as −1.07 mm/s.", "At Au4, a coarser mesh of k-points changes the quadrupole splitting by 0.04 mm/s.", "At Au4 the calculation gives a contact hyperfine field of size 0.4 T.", "At Au5 the isomer shift comes out as +0.50 mm/s.", "At Au5 the calculation gives a contact hyperfine field of size 0.2 T.", "At Au6 the isomer shift comes out as −1.04 mm/s.", "At Au6, a coarser mesh of k-points changes the quadrupole splitting by 0.03 mm/s.", "So its gradient, in 10²¹ V/m², isn't given as a value: Vzz = −0.74 at 55° to its shortest bond (to Au) and η = 0.44.", "At Au6 the calculation gives a contact hyperfine field of size 1.0 T.", "At Au7 the isomer shift comes out as −0.23 mm/s.", "At Au7, a coarser mesh of k-points changes the quadrupole splitting by 0.04 mm/s.", "At Au7 the calculation gives a contact hyperfine field of size 36.4 T.", "By Löwdin's projections in the DFT code, Au4's d orbitals hold 9.78 electrons, and dxy + dx²−y² − (dxz + dyz)/2 − dz² is +0.02, with z along the axis of Vzz; Au5's d orbitals hold 9.73 electrons, and dxy + dx²−y² − (dxz + dyz)/2 − dz² is +0.04, with z along the axis of Vzz; Au7's d orbitals hold 9.76 electrons, and dxy + dx²−y² − (dxz + dyz)/2 − dz² is +0.02, with z along the axis of Vzz. These counts move charge from anions to cations, so they compare only between sites with like neighbours, and to about 0.03 electron. A positive imbalance makes Vzz more positive, but uneven p orbitals, which aren't counted, often outweigh it.", "The isomer shift is against a source in Pt, from the density at the nucleus by a straight line that is fitted to the measured shifts of 12 sites. It misses those by nearly a fifth of their range, so the shift isn't given as a value."]}, "run_times": {"this_property": ["r²SCAN single point with electric field gradients (32 atoms, 200 k-points, spin-polarised): 22 min on 16 vCPUs (Intel Xeon).", "r²SCAN single point with electric field gradients on a coarser k-mesh as a check, 3 runs (32 atoms, 90 k-points, spin-polarised): 1.9 to 2.9 min each on 16 vCPUs (Intel Xeon), summing to 6.9 min.", "r²SCAN search for the lowest filling of the orbitals with electric field gradients on a coarser k-mesh as a check (32 atoms, 90 k-points, spin-polarised): 4.0 min on 16 vCPUs (Intel Xeon).", "r²SCAN single point (32 atoms, 240 k-points, spin-polarised): 26 min on 16 vCPUs (Intel Xeon).", "Together these used 16 vCPU-hours."]}}